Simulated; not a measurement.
{"formula": "ZrPd5Si", "space_group": "P4/mmm", "property": "relaxed structure and formation energy", "method": {"name": "r²SCAN", "program": "dft", "known_error": "On alloys and other crystals with few anions or none in our tests, it missed measured formation enthalpies by 0.05 eV per atom and volumes by 1.5% on average. Its competing phases and elements may have used one too. Put on one zero, their energies agreed within 0.13 meV per atom in nine of ten, but about one magnetic run in fifty ended in another state."}, "notes": ["A learned potential took the relaxation's first steps, and DFT finished it. No distortion of lower symmetry was looked for, except any that an order of spins or orbitals brings, so the crystal may be unstable against one.", "The hull is built from a list of measured and predicted phases of these elements, in the same method. Most of those were relaxed by a learned potential and then loosely by DFT, which in a few left the potential's cell as it was.", "In our tests the cohesive energies of 22 transition metals missed by 0.4 eV per atom on average, and a compound carries its elements' errors in proportion.", "The states at the Fermi level are averaged over about 0.1 eV.", "A label such as Pd1 counts that element's sites, in the structure's order.", "Our list of phases has no other structure of this formula, so none was compared."], "structure": {"cell": {"a": 3.991, "c": 6.885}, "sites": [["Zr", "1a", 0, 0, 0], ["Pd", "1c", 0.5, 0.5, 0], ["Pd", "4i", 0, 0.5, 0.2916], ["Si", "1d", 0.5, 0.5, 0.5]], "relaxed_in": "r²SCAN", "before_relaxation": {"source": "a calculated one from the Alexandria database", "space_group": "P4/mmm", "cell": {"a": 4.027, "c": 6.943}, "sites": [["Zr", "1a", 0, 0, 0], ["Pd", "1c", 0.5, 0.5, 0], ["Pd", "4i", 0, 0.5, 0.2918], ["Si", "1d", 0.5, 0.5, 0.5]]}}, "values": {"formation_energy_eV_per_atom": -0.792, "energy_above_hull_meV_per_atom": 0, "cohesive_energy_eV_per_atom": 5.2, "band_gap_eV": 0.0, "states_at_fermi_level_per_eV_per_atom": 0.25, "unenhanced_sommerfeld_coefficient_mJ_per_K2_per_mol_of_atoms": 0.58, "density_g_per_cm3": 9.86, "volume_Å3_per_atom": 15.67, "magnetic_order": "none", "dimensions_of_bonding": 3, "is_polar": false, "nearest_neighbours_Å": {"Pd–Si": 2.46, "Zr–Pd": 2.82}, "neighbours": {"Zr": "12 Pd (4 at 2.82 and 8 at 2.83 Å) [cuboctahedron]", "Pd1": "4 Zr at 2.82 Å and 8 Pd at 2.83 Å [cuboctahedron]", "Pd2": "2 Si at 2.46 Å (109° apart), 7 Pd (4 at 2.82, 2 at 2.83 and 1 at 2.87 Å) and 2 Zr at 2.83 Å", "Si": "8 Pd at 2.46 Å [cube]"}, "shortest_distances_of_other_pairs_Å": {"Zr–Zr": 3.99, "Si–Si": 3.99}, "lowest_mixture_of_other_formulas": [{"formula": "ZrPd3", "space_group": "P6_3/mmc", "share_of_atoms": 0.571, "formation_energy_eV_per_atom": -0.847, "structure_is_from": "the Materials Project"}, {"formula": "Pd2Si", "space_group": "P-62m", "share_of_atoms": 0.429, "formation_energy_eV_per_atom": -0.683, "structure_is_from": "the Materials Project"}], "energy_above_that_mixture_meV_per_atom": -16}, "notes_on_the_results": {"notes": ["The formation energy is relative to ω-Zr (lower in r²SCAN than its usual form), fcc Pd (ferromagnetic in r²SCAN, unlike the real metal; the moments lower it by about 10 meV per atom) and diamond Si.", "The relaxed crystal is itself among the listed phases, one from Alexandria.", "No lower state came from starting with parallel spins.", "Its electrons could fill whole bands, but these overlap the next by at least 1.28 eV."]}, "run_times": {"relaxation_and_ground_state": ["The learned potential PET-MAD, first guess at the structure, which DFT may not use (7 atoms): 12 s on 4 vCPUs (AMD EPYC).", "r²SCAN single point, 5 runs (7 atoms): from 5 s (96 k-points, spin-polarised) to 9 s (294 k-points, spin-polarised, light settings) on 4 vCPUs, summing to 33 s.", "r²SCAN relaxation (7 atoms, 384 k-points, 6 steps): 10 s on 4 vCPUs (Intel Xeon 6975P-C).", "r²SCAN single point with band energies (7 atoms, 384 k-points, bands at 205 k-points): 6 s on 16 vCPUs (AMD EPYC).", "Together these used 5.3 vCPU-minutes."]}}